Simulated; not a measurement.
{"formula": "SrPdAsO6", "space_group": "P312", "property": "optical response and colour of a metal", "method": {"name": "r²SCAN", "program": "dft", "known_error": "In our tests on 21 metals, its reflectance near 633 nm missed the measured one by 4 percentage points in the median, but by 19 to 28 in copper, TiN and AuAl₂, and in an earlier test by 38 in VN."}, "notes": ["The spectrum is that of independent particles, without local fields or spin–orbit coupling. The free electrons' damping isn't calculated, but taken as 0.1 eV. The transitions between bands are smeared by 0.1 eV, and their lifetimes, which would smooth peaks and dips, are left out.", "A reflectance is a flat surface's at normal incidence, and the colour is that of its mirror reflection in daylight. They and ε are means over polarisations. The film is free-standing and has that mean ε, and the sunlight is AM1.5G. The sphere is far smaller than the wavelength, and a value for a range is a mean over photon energy. The dip is the lowest clear local minimum from 390 to 750 nm, and its place is only rough.", "These are the figures of the magnetic order that is given, and can change much with that order. The plasma energy and colour can be far off if the moments are false.", "The lowest plasmon is taken as the first energy at which ε₁ rises through zero with an ε₂ under 2, or under 5 if that zero is sharp. The strongest peak of energy loss can lie far higher.", "The remaining notes are on the crystal's structure and ground state.", "Without a U, r²SCAN can turn an insulating oxide or halide with moments into a metal.", "r²SCAN can give a metal moments that are too large, or that the real one lacks, and can choose the wrong order."], "caution": "The crystal's structure or ground state is in some doubt; see the notes after the results.", "structure": {"cell": {"a": 5.03, "c": 5.432}, "sites": [["Sr", "1a", 0, 0, 0], ["Pd", "1d", "1/3", "2/3", 0.5], ["As", "1f", "2/3", "1/3", 0.5], ["O", "6l", 0.3853, 0.0206, 0.6939]], "relaxed_in": "r²SCAN", "starting_structure": "a calculated one from the Alexandria database"}, "values": {"unscreened_plasma_energy_of_free_electrons_eV": 0.61, "least_unscreened_plasma_energy_over_polarisations_eV": 0.48, "polarisation_of_plasmon_and_onset": "across c", "lowest_plasmon_eV": 1.1, "interband_onset_eV": null, "width_of_clear_window_above_plasmon_eV": 0.0, "reflectance_percent": {"450 nm": 21, "550 nm": 16, "633 nm": 13, "650 nm": 12}, "permittivity_at_633_nm": {"ε1": 4.5, "ε2": 0.56}, "dip_in_reflectance": {"wavelength_nm": 740, "reflectance_percent": 9}, "interband_ε2": {"0.5 eV": 7.6, "0.75 eV": 7.6, "1 eV": 4.2, "1.25 eV": 3.5, "1.5 eV": 1.7, "2 eV": 0.54, "3 eV": 4.2, "5 eV": 3.0}, "colour_CIELAB": {"L*": 48, "a*": -4, "b*": -10, "C*": 11}, "sunlight_absorbed_by_an_opaque_piece_percent": 81, "daylight_through_a_10_nm_film_percent": 88, "width_of_hyperbolic_range_eV": 0.0, "absorption_of_a_small_sphere_in_water_um2_per_um3": {"400 to 700 nm": 4.2, "700 to 1350 nm": 8.1}, "mean_interband_ε2_from_800_to_2500_nm": 4.8}, "ground_state": {"method": "r²SCAN", "program": "dft", "energy_above_hull_meV_per_atom": 96, "magnetic_order": "ferromagnetic", "kind_of_order_is_decided_in_this_method": false}, "notes_on_the_results": {"notes": ["The free electrons' plasma energy is 0.61 eV (0.7 across c and 0.5 along c). The plasmon is given for light polarised across c, where the crystal conducts best. That polarisation's ε₁ first rises through zero at 0.44 eV, but with an ε₂ of 14 that is too damped to count as a plasmon. The lowest zero that is sharp, or has little loss, is the plasmon at 1.10 eV. By axis, the lowest plasmons are: 1.10 eV (a zero at 0.44 eV is too damped) across c and none under 8 eV along c.", "Up to 8 eV, the mean ε₂ of the transitions between bands has local peaks of 6.9 at 3.7 eV, 5.1 at 5.3 eV and 2.3 at 6.5 eV. For light polarised across c, the ε₂ of the transitions between bands is already over 1 at 0.3 eV, the lowest energy that is looked at, so no onset is given. But it falls under 1 higher up. Counting only energies below 5 eV, it stays there longest from 1.69 eV, and that stretch ends at 2.44 eV. It is over 1 at the plasmon, so no clear window, in which it would stay under 1, opens there.", "At 633 nm, depending on the polarisation, it reflects 15% across c and 10% along c, a contrast of 5 points.", "Between 0.5 and 5 eV, a small sphere of it in water absorbs with its most prominent peak at 1.04 eV, where its cross-section for each volume is 17 μm² per μm³ and ε is −1.6 + 3.6i for the polarisation that absorbs most. By 5 eV that cross-section has risen further, to 53. The sphere's plasmon needs ε₁ near −3.5 and a small ε₂.", "From 5.40 eV to 5.93 eV, ε₁ is negative for one polarisation and positive for another, and that is the widest of several such stretches. But to count as hyperbolic it has to be larger in size than ε₂ in both, and no such range is 0.05 eV wide. Within that stretch it comes nearest at 5.76 eV, where ε is −0.84 + 2.0i across c and 0.92 + 1.9i along c.", "The remaining notes are on the crystal's structure and ground state.", "The magnetic order is undecided, since the lowest states are too close to rank with confidence.", "The Pd ions lie on a symmetry axis and, by a rough count from the net moment, may have their d level partly filled. Uniform strains that split it led to no clearly lower state, but no run started from a Jahn–Teller distortion that alternates from ion to ion. So r²SCAN could have missed a gap that needs such a distortion, or an order of the orbitals or charges."]}, "run_times": {"this_property": ["r²SCAN single point with independent-particle optics (9 atoms, 10×10×10 k-mesh, 88 bands, k·p interpolation between the k-points, spin-polarised): 54 s on 16 vCPUs (AMD EPYC)."]}}